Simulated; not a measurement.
{"material": "amorphous Si₄₃Y₂₆Al₂₄B₇ oxynitride with 20% N", "nominal_atomic_percent": {"Al": 9.38, "B": 2.74, "N": 12.18, "O": 48.74, "Si": 16.8, "Y": 10.16}, "how_its_cells_were_made": "The learned potential PET-MAD-S 1.6 cooled 6 melts of about 99 atoms (starting temperature 4200 to 4400 K) at 120 K/ps, with its pressure corrected to DFT's, to 45% of their starting temperature, and then to 300 K in a few ps. VASP, in r²SCAN+rVV10 without spin, then relaxed each glass's atoms and volume at 0 K. Springs kept the hot anions from pairing. So fast a quench leaves more disorder than a real glass has, and the composition may really crystallise or unmix.", "caution": "Some of these results are doubtful; see the notes after them.", "cell": "Number 2 of 6. One cell's values scatter about the glass's.", "atoms_in_the_cell": {"Al": 9, "B": 3, "N": 12, "O": 47, "Si": 16, "Y": 10}, "structure": {"method": "A learned potential's quench, last relaxed in r²SCAN+rVV10 by our DFT code.", "cubic_cell_side_angstrom": 10.685, "positions_angstrom": {"Al": [[8.33, 6.39, 9.7], [6.34, 6.37, 1.34], [1.3, 5.4, 2.13], [4.23, 5.35, 3.07], [3.31, 6.75, 0.47], [9.08, 0.54, 8.1], [1.68, 1.64, 5.43], [0.87, 8.56, 10.52], [9.08, 10.42, 0.49]], "B": [[9.87, 8.47, 2.14], [4.83, 4.65, 10.37], [7.51, 9.16, 9.1]], "N": [[9.99, 8.86, 0.76], [4.05, 3.5, 2.96], [1.6, 2.06, 3.74], [0.71, 0.15, 5.67], [7.46, 10.61, 1.45], [4.68, 10.43, 0.43], [9.07, 4.71, 3.2], [6.37, 8.15, 0.95], [4.83, 5.65, 0.54], [6.08, 9.31, 9.01], [1.74, 6.86, 10.29], [4.71, 3.7, 9.48]], "O": [[5.92, 5.86, 2.94], [6.81, 3.14, 3.43], [2.87, 6.31, 2.19], [4.53, 3.14, 6.84], [5.3, 1.13, 2.51], [9.32, 1.66, 6.62], [3.56, 9.83, 8.2], [1.25, 8.03, 6.28], [2.83, 9.54, 3.59], [4.03, 8.0, 10.18], [10.24, 3.74, 5.3], [1.31, 4.19, 9.6], [5.12, 1.64, 4.77], [1.33, 5.92, 7.81], [5.02, 1.21, 8.83], [7.42, 3.96, 6.35], [10.11, 0.96, 1.31], [10.43, 1.1, 9.0], [8.16, 8.0, 8.96], [4.0, 6.04, 7.31], [2.38, 1.15, 9.8], [6.18, 6.66, 5.8], [1.7, 3.76, 1.65], [3.13, 1.02, 6.25], [9.45, 6.23, 5.46], [6.22, 9.14, 3.49], [2.0, 9.73, 0.66], [6.31, 2.04, 0.27], [0.25, 8.43, 3.03], [3.98, 8.2, 5.87], [9.32, 3.49, 0.87], [1.17, 2.69, 6.93], [9.5, 3.81, 7.95], [9.99, 6.24, 9.23], [9.1, 9.95, 6.79], [10.56, 5.82, 1.25], [2.68, 1.35, 1.57], [0.79, 8.94, 8.77], [8.28, 10.33, 9.41], [3.78, 5.98, 4.66], [0.92, 5.6, 3.87], [5.5, 0.24, 6.69], [7.98, 5.83, 0.75], [7.24, 2.61, 8.61], [8.57, 8.31, 2.68], [7.43, 5.25, 8.78], [9.16, 0.57, 4.15]], "Si": [[7.83, 3.99, 7.87], [5.35, 2.49, 3.39], [5.84, 2.45, 9.44], [10.25, 3.06, 6.75], [2.56, 2.71, 2.58], [3.01, 0.29, 0.35], [9.23, 4.97, 1.54], [0.85, 5.74, 9.37], [5.3, 8.91, 10.55], [9.76, 0.27, 5.6], [5.06, 10.4, 8.2], [4.61, 6.68, 5.92], [7.17, 9.05, 2.22], [10.15, 5.16, 4.45], [5.97, 0.69, 1.11], [4.62, 1.67, 6.31]], "Y": [[0.51, 2.42, 10.63], [10.11, 7.62, 7.19], [1.07, 10.61, 2.89], [2.97, 4.18, 7.87], [2.73, 7.76, 7.97], [2.01, 7.68, 4.35], [1.57, 0.17, 7.94], [4.66, 9.94, 4.57], [8.76, 2.21, 2.75], [7.28, 5.25, 4.67]]}}, "density": {"method": "The volume that VASP's r²SCAN+rVV10 gave after the learned potential's quench.", "known_error": "It was 4% from the measured density (root mean square) in 45 oxide glasses and dense films.", "g_per_cm3": 3.45}, "thermal_conductivity": {"method": "Calculated by the harmonic theory of Allen and Feldman, in r²SCAN+rVV10 without spin, by our plane-wave PAW DFT code. That relaxed the cell's atoms again at its volume, to 0.003 eV/Å, and found its force constants by perturbation theory, at 500 eV and Γ. They were interpolated to 4×4×4 wavevectors, with the long-ranged forces of the Born charges. A mode's diffusivity sums its couplings to the others by the heat flux, and we gave that sum's delta function a Gaussian's standard deviation of 1.5 meV, which is four spacings of the lower half of the modes. The modes have Bose–Einstein statistics, and the structure is frozen at every temperature. Anharmonicity, the long free paths of sound waves, any electrons' heat and a film's interfaces are left out.", "known_error": "It usually reads low, and it failed its check on films. For about 55 bulk oxide glasses at room temperature, it gave a median 0.8 of the measured value, and 0.65 to 1.1 for eight in ten. About a quarter of those were measured as diffusivities, which we multiplied by our own heat capacities. For 19 oxide and nitride films the median was 0.8 too, but that range was 0.5 to 1.6, and it predicted the changes between one laboratory's films no better than assuming none. In–Zn and In–Ga–Zn oxides read 0.45 to 0.75, and no oxide of Hf or Zr could be checked. Other temperatures are nearly unchecked, and the cold values can be much lower still, as Si₃N₄'s was at 100 K.", "at_300_k_w_per_m_k": 0.861, "along_x_y_and_z_at_300_k_w_per_m_k": [0.877, 0.841, 0.866], "by_temperature_w_per_m_k": {"100 K": 0.407, "150 K": 0.582, "200 K": 0.707, "250 K": 0.796, "300 K": 0.861, "400 K": 0.946, "500 K": 0.997, "600 K": 1.03}}, "dielectric_response": {"method": "Perturbation theory in r²SCAN+rVV10 by our DFT code, on a shifted 2×2×2 mesh, with the ions' part from the harmonic modes at Γ. One soft mode can dominate that part in a cell.", "known_error": "These weren't themselves checked against measurements. In 356 oxide cells both constants were a median 2% above those of a method in VASP, whose static constant erred by about 25% against measured oxides. That one was 1.6 to 1.8 times too high for five of nine films with much La or Zr, and only 0.4 to 0.6 of the four highest measured constants, those of Nb₂O₅, SrTa₂O₆, LaLuO₃ and a bismuth borate.", "electronic_dielectric_constant": 3.15, "static_dielectric_constant": 10.1, "mean_born_charges_e": {"Al": 2.73, "B": 2.04, "N": -2.21, "O": -1.96, "Si": 3.19, "Y": 3.67}}, "notes_on_the_results": {"caution": ["In this cell, as last relaxed in r²SCAN+rVV10 by our DFT code, boron has only two neighbours within 2 Å at 1 of 3 sites. The learned potential's fast quench often leaves such atoms, which a real glass needn't have. In r²SCAN+rVV10, cells with them typically have a harmonic mode at 1,800 to 2,100 cm⁻¹, which cells without them lack."]}, "run_times": ["r²SCAN+rVV10 relaxation, perturbation theory with a field and Allen–Feldman sums in our DFT code (97 atoms): 381 s on 16 vCPUs (AMD EPYC)."]}